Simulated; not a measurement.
{"property": "core-level binding energies and their shifts (XPS)", "surface": "bare C54-TiSi₂(001)", "species": "SiBr4 (silicon tetrabromide), after a reaction on the surface. It is split into Br2Si (bonded to the surface's Si and Ti) and 2 × Br (bonded to the surface's Ti). Within the adsorbate 2 Br–Si bonds opened.", "structure_from": "r²SCAN+rVV10 in our DFT code relaxed it, after a search with a learned potential. That search was for the whole adsorbate and met this product on the way, so other products may lie lower, and the barrier to it wasn't calculated. In that functional it lies at -4.35 eV from the clean slab and the free adsorbate.", "series": ["Core levels of the products of the adsorption of the compounds SiX4 on bare C54-TiSi₂(001), changing the ligands", "Core levels of the products of the adsorption of SiBr4 on bare silicides and aluminides, changing the compound"], "slab": "The slab was cut from the bulk crystal, with 4 atomic layers. The lowest 2 are held at the bulk's places. Here its cell has 32 Ti, 65 Si and 4 Br in all, on 1.57 nm², which makes 0.64 of the added species per nm². This four-layer slab takes a slight (2×1) distortion, which is calculated and not a measured one. The clean face is metastable, as a rearranged form of a slab of 96 atoms lies about 1.1 eV lower in r²SCAN+rVV10.", "definition": "A binding energy is the energy that takes one electron out of that atom's core shell, with the other electrons relaxed and the nuclei held, as in the main line of an X-ray photoelectron spectrum (XPS). It counts from the Fermi level. For a shift from a gas, the clean face's work function is added. A shift is this line less the other, so that a positive one is a higher binding energy. Its initial-state part is the change in the depth of the shell's Kohn–Sham level without a hole, and its final-state part is the rest, which is negative where the hole is better screened. Satellites, multiplets and vibrations are left out.", "method": "Plane-wave PAW DFT in VASP 6.6.1, in r²SCAN, RPBE and PBEsol, all on that one structure, with a cutoff of 450 eV, real-space projectors, Gaussian smearing of 0.15 eV, a Γ-centred 3×3 mesh, and the Coulomb kernel cut off across the vacuum. The PAW files are Ti_sv, Si_GW and Br_GW. Each energy is the difference of two self-consistent total energies, with and without the hole (ΔSCF). The hole is spherical and has no spin, and the rest of the core is frozen. The runs have no spin. The electron goes to the Fermi level. Our own classical correction, for a charge and its mirror image with the calculated dipole, takes out the repulsion of the hole's periodic images. Charges are Bader's, from critic2, and count the hole's own. They're only a rough guide to a shift, since a hole makes its atom's basin swell, and the border between two atoms of one element moves easily. So a species' gain of Bader electrons overstates what the hole draws from the slab, most of all where its atom is bonded to the surface. A bond here is a distance within about 0.4 Å of the sum of two covalent radii.", "scale": "The calculation gives only differences, so each functional is made to match one measured line of each element, which no shift depends on: Si 2p3/2 at 107.1 eV in SiH4 gas (our estimate from the 107.3 eV that Ozaki et al., 2016 give for Si 2p, which we take for the doublet's centre); Br 3d5/2 at 77.36 eV in HBr gas (as given by Beach, 1985); Ti 2p3/2 at 453.8 eV from the Fermi level in titanium (as given by the X-Ray Data Booklet).", "known_errors": "Our lab check was on faces of metals, clean and with atoms or small molecules. r²SCAN missed 19 measured shifts of the substrate's own top atoms by 0.07 eV on average, or 20% of their mean size (RPBE by 0.06 eV and PBEsol by 0.06 eV), and by 0.1 at most, and had the right sign in 15 of the 15 of 0.2 eV or more. It missed 34 binding energies by 0.20 eV on average, or 0.05% (RPBE by 0.26 eV and PBEsol by 0.27 eV), and by 0.7 at most. In a change of those from one species or surface to another it missed by 0.29 eV, or 23% of the changes' mean size. That met our own marks. It had no case like this one, with such a species on this sort of substrate, so these values' errors may be larger. The scale of Ti is set in a metallic crystal, and carries over to other materials less well. On such scales r²SCAN's binding energies of gases were off from measurements by -0.1 to +0.1 eV for Sn, -1.2 to -0.3 eV for Ti, -1.1 to -0.3 eV for Cr, +0.3 to +0.4 eV for Fe and +0.2 to +0.9 eV for Co (at most 0.3%), and no other element was tested. A distance between such a line and another element's has that error too, and shifts between like compounds should be surer. On the molecules by which we chose the PAW files, r²SCAN's shifts differed on average from those of all-electron PySCF, whose whole core relaxes, by 0.18 eV for Si (7%; 6 molecules; 0.11 eV in the final-state part alone), 0.08 eV for Br (3%; 4 molecules; 0.01 eV in the final-state part alone) and 0.09 eV for Ti (3%; 3 molecules; 0.10 eV in the final-state part alone). In tests on Al, Cu or Ru, a line moved by 0.02 eV on average and 0.07 at most with the holes twice as far apart, at the same coverage (6 holes, in PBEsol); by 0.01 eV on average and 0.02 at most with a finer k-mesh (6 holes, in PBEsol); by 0.04 eV on average and 0.14 at most with a cutoff of 600 eV and exact projectors (6 holes, in r²SCAN). At the top of a tall species the holes' distance moved one by 0.11 eV. No thicker slab of a metal was tested. No shift of a surface species from a free molecule was checked against measurements, and such a one also has the error of the face's vacuum level. The lines are for this coverage, and include the field of the species in the other cells. In three PBEsol tests outside metals, a quarter of the coverage moved a line by 0.14 to 0.37 eV, or 14 to 27% of the species' change to the vacuum level. A line also depends on its structure: bonds 0.02 Å shorter moved one molecule's Hf 4f by 0.22 eV.", "substrate": {"about": "Its own lines are of a hole in a supercell of 108 atoms of the bulk crystal, at the slab's calculated lattice. The scales' crystals have lattices of their own, so even a pure metal's line can differ a little from the one that sets its scale.", "binding_energy_eV": {"Ti 2p3/2": {"r²SCAN": 453.35, "RPBE": 453.39, "PBEsol": 453.36}, "Si 2p3/2": {"r²SCAN": 98.97, "RPBE": 99.08, "PBEsol": 99.16}}, "clean_face's_work_function_eV": {"r²SCAN": 3.76, "RPBE": 3.66, "PBEsol": 3.84}, "work_function_with_the_species_in_r²SCAN_eV": 4.53}, "lines": [{"line": "Si 2p3/2", "atom": "Si1", "which_is": "Si in Br2Si, bonded to 2 Br, and to 2 Si and 2 Ti of the surface", "atoms_like_it_with_itself": 1, "bond_lengths_ang": {"Br": [2.34, 2.34], "surface Si": [2.23, 2.24], "surface Ti": [2.79, 2.8]}, "height_over_the_clean_face's_outermost_heavy_atom_ang": 1.4, "binding_energy_eV": {"r²SCAN": 100.14, "RPBE": 100.13, "PBEsol": 100.22}, "shifts": [{"from": "the substrate's own line", "eV": {"r²SCAN": 1.17, "RPBE": 1.05, "PBEsol": 1.06}, "initial-state_part_in_r²SCAN_eV": 1.3, "final-state_part_in_r²SCAN_eV": -0.13}, {"from": "free SiBr4's Si bonded to 4 Br", "eV": {"r²SCAN": -5.75, "RPBE": -5.54, "PBEsol": -5.41}, "initial-state_part_in_r²SCAN_eV": -2.65, "final-state_part_in_r²SCAN_eV": -3.1}], "in_r²SCAN": {"bader_charge_without_and_with_the_hole_e": [0.34, -0.8], "species'_gain_of_bader_electrons_with_the_hole": 1.67, "correction_for_the_hole's_images_already_included_eV": 0.0}}, {"line": "Br 3d5/2", "atom": "Br2", "which_is": "Br, bonded to Ti of the surface", "atoms_like_it_with_itself": 2, "bond_lengths_ang": {"surface Ti": [2.43]}, "height_over_the_clean_face's_outermost_heavy_atom_ang": 2.5, "binding_energy_eV": {"r²SCAN": 68.33, "RPBE": 68.4, "PBEsol": 68.42}, "shifts": [{"from": "free SiBr4's Br bonded to Si", "eV": {"r²SCAN": -4.45, "RPBE": -4.38, "PBEsol": -4.26}, "initial-state_part_in_r²SCAN_eV": -1.87, "final-state_part_in_r²SCAN_eV": -2.58}], "in_r²SCAN": {"bader_charge_without_and_with_the_hole_e": [-0.59, 0.01], "species'_gain_of_bader_electrons_with_the_hole": 0.54, "correction_for_the_hole's_images_already_included_eV": -0.02}}, {"line": "Br 3d5/2", "atom": "Br3", "which_is": "Br in Br2Si, bonded to Si, and to Ti of the surface", "atoms_like_it_with_itself": 2, "bond_lengths_ang": {"Si": [2.34], "surface Ti": [2.84]}, "height_over_the_clean_face's_outermost_heavy_atom_ang": 2.8, "binding_energy_eV": {"r²SCAN": 69.52, "RPBE": 69.52, "PBEsol": 69.53}, "shifts": [{"from": "free SiBr4's Br bonded to Si", "eV": {"r²SCAN": -3.26, "RPBE": -3.26, "PBEsol": -3.15}, "initial-state_part_in_r²SCAN_eV": -0.56, "final-state_part_in_r²SCAN_eV": -2.7}], "in_r²SCAN": {"bader_charge_without_and_with_the_hole_e": [-0.64, -0.05], "species'_gain_of_bader_electrons_with_the_hole": 0.89, "correction_for_the_hole's_images_already_included_eV": -0.01}}, {"line": "Ti 2p3/2", "atom": "Ti4", "which_is": "surface Ti bonded to 8 Si, and to Si and Br of the species", "atoms_like_it_with_itself": 2, "bond_lengths_ang": {"Si": "2.53 to 3.00", "species Si": [2.79], "species Br": [2.85]}, "height_over_the_clean_face's_outermost_heavy_atom_ang": 0.0, "binding_energy_eV": {"r²SCAN": 453.78, "RPBE": 453.79, "PBEsol": 453.77}, "shifts": [{"from": "the substrate's own line", "eV": {"r²SCAN": 0.42, "RPBE": 0.4, "PBEsol": 0.41}, "initial-state_part_in_r²SCAN_eV": 0.83, "final-state_part_in_r²SCAN_eV": -0.41}], "in_r²SCAN": {"bader_charge_without_and_with_the_hole_e": [1.27, 0.86], "range_of_the_like_atoms'_initial-state_shifts_from_this_one_eV": [0.0, 0.11], "correction_for_the_hole's_images_already_included_eV": 0.0}}, {"line": "Si 2p3/2", "atom": "Si5", "which_is": "surface Si bonded to 2 Si and 4 Ti, and to Si of the species", "atoms_like_it_with_itself": 2, "bond_lengths_ang": {"Si": [2.46, 2.46], "Ti": [2.53, 2.63, 2.75, 3.0], "species Si": [2.24]}, "height_over_the_clean_face's_outermost_heavy_atom_ang": -0.1, "binding_energy_eV": {"r²SCAN": 99.08, "RPBE": 99.18, "PBEsol": 99.27}, "shifts": [{"from": "the substrate's own line", "eV": {"r²SCAN": 0.11, "RPBE": 0.1, "PBEsol": 0.12}, "initial-state_part_in_r²SCAN_eV": 0.12, "final-state_part_in_r²SCAN_eV": -0.01}], "in_r²SCAN": {"bader_charge_without_and_with_the_hole_e": [-0.3, -1.38], "correction_for_the_hole's_images_already_included_eV": 0.0}}, {"line": "Ti 2p3/2", "atom": "Ti6", "which_is": "surface Ti bonded to 8 Si, and to Br of the species", "atoms_like_it_with_itself": 2, "bond_lengths_ang": {"Si": "2.63 to 2.88", "species Br": [2.43]}, "height_over_the_clean_face's_outermost_heavy_atom_ang": 0.1, "binding_energy_eV": {"r²SCAN": 454.14, "RPBE": 454.11, "PBEsol": 454.08}, "shifts": [{"from": "the substrate's own line", "eV": {"r²SCAN": 0.79, "RPBE": 0.72, "PBEsol": 0.72}, "initial-state_part_in_r²SCAN_eV": 1.04, "final-state_part_in_r²SCAN_eV": -0.25}], "in_r²SCAN": {"bader_charge_without_and_with_the_hole_e": [1.35, 0.95], "range_of_the_like_atoms'_initial-state_shifts_from_this_one_eV": [0.0, 0.1], "correction_for_the_hole's_images_already_included_eV": 0.0}}], "agreement_of_the_functionals": {"shifts_whose_sign_they_agree_on": 6, "shifts_whose_sign_they_disagree_on": 0, "other_shifts_within_0.1_eV_of_zero_in_one_or_more": 1, "their_mean_span": "0.12 eV, or 5% of the shifts' mean size"}, "clean_face's_top_atoms'_binding_energies_in_r²SCAN_eV": ["Si bonded to 2 Si and 4 Ti, 0.1 Å deep: 99.04", "Ti bonded to 8 Si, 0.1 Å deep: 453.74", "Ti bonded to 10 Si, 2.2 Å deep: 453.35", "Ti bonded to 10 Si, 2.1 Å deep: 453.68", "Si bonded to 2 Si and 5 Ti, 2.2 Å deep: 99.11"], "structure": {"about": "In Å, with z along the outward normal. The atoms with lines are numbered, and the rest of the species and the slab's nearest atoms follow.", "cell_ang": [[12.547, 0.0, 0.0], [-1.763, 12.492, 0.0], [0.0, 0.0, 20.0]], "atoms": ["Si1 0.00 0.00 0.00", "Br2 2.56 3.17 1.09", "Br3 1.57 -1.06 1.37", "Ti4 -1.76 1.57 -1.49", "Si5 1.20 1.10 -1.54", "Ti6 2.75 3.22 -1.33", "Br -1.44 1.27 1.33", "Br 6.34 0.06 1.08", "Si -1.14 -1.32 -1.38", "Ti 6.26 0.04 -1.34", "Si 1.31 -0.26 -3.59", "Si 3.63 0.73 -1.54", "Ti 0.43 2.39 -3.58", "Si -1.30 0.23 -3.58", "Si -2.26 2.89 -3.62", "Si 2.20 4.49 -3.57", "Si -2.61 4.09 -1.49", "Si 3.17 1.89 -3.63", "Si 4.43 5.35 -1.56", "Ti 1.85 -1.56 -1.41", "Si 5.46 2.58 -1.55", "Si 1.78 5.86 -1.47", "Si -4.51 2.29 -1.56", "Si -0.05 3.87 -1.55", "Si -3.58 -0.70 -1.54", "Ti -4.03 0.80 -3.57", "Ti 4.93 3.95 -3.63"]}, "run_times": ["the ground state of a slab in VASP, in PBEsol and then RPBE and then r²SCAN (101 atoms): 2,764 s on 16 vCPUs (AMD EPYC).", "a core hole of a slab in VASP, in PBEsol and then RPBE and then r²SCAN, 6 runs (101 atoms): 2,175 to 7,582 s each on 16 vCPUs (AMD EPYC, Intel Xeon)."]}